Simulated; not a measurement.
{"material": "amorphous SiO₂/largely crystalline HfO₂ with an oxide layer of 50% Ce and 50% Ge", "family": "dipole layers between amorphous silica and largely crystalline hafnia", "design": {"dopant": "Ge", "codopant": "Ce", "share": 50}, "added_cations_1e14_per_cm2": {"Ce": 3.63, "Ge": 3.63}, "method": "Learned potentials made this structure. NEP89 quenched the two films, and PET-MAD relaxed them, and then, with every mass set to 25 u, melted the middle of the stack at 5000 K, held it at 3200 K for 4.5 ps, cooled it to 1400 K in 9 ps and then to 100 K, and relaxed it. r²SCAN at 500 eV (PAW, Γ point, dipole correction) then relaxed it for up to 12 steps, towards 0.12 eV/Å. Atoms tagged 0 stayed where the potentials put them, and those tagged 2 moved as one body. The undoped stacks' and crystalline oxides' values were calculated beforehand in the DFT code, with the same PAW files. A threshold shift is the vacuum step of a blank, which is the same stack with a layer of HfO₂, less this stack's.", "check_against_measurements": "This method missed its check: for six elements, differences between mean shifts were 0.32 V off, where 0.25 was allowed and predicting no change gives 0.44. That supports a large change's direction, and not its size. The other quantities are unchecked. No measured shift was compared for Ce. No measured shift was compared for Ge.", "limits": "There is no silicon channel, gate metal or fixed charge, and the layer was put at the interface by hand. The potentials have no explicit long-range electrostatics. PET-MAD's energies favour large dipoles more than r²SCAN's do, so it probably exaggerates differences between layers. The slab's free faces can set its gap. The melt's height is fixed by an assumed volume for each oxide, which the added thickness mostly repeats.", "note": "This is one small glass. Its step scatters from glass to glass by 0.6 to 1.2 V, depending on the layer, so only the mean of many is a prediction. A state's shares are as the DFT code divides it among the atoms, and another division would give other shares.", "zero_of_the_shifts": "The blank only adds HfO₂ to HfO₂, which should shift nothing, yet its vacuum step lies 0.26 ± 0.05 V from that of the stack with no layer, for an unknown cause. So the zero of these shifts is unsure by about that much, and those from the blank were mostly more negative than the measured ones.", "threshold_shift_of_all_cells_V": {"mean": -0.392, "standard_error": 0.061, "cells": 122, "mean_from_the_stack_with_no_layer": -0.126}, "r2SCAN": {"vacuum_step_hafnia_less_silica_eV": -1.447, "slab_gap_eV": 1.435, "highest_filled_state_shares": {"O": 0.91, "Si": 0.0, "Hf": 0.03, "Ce": 0.06, "Ge": 0.0}, "lowest_empty_state_shares": {"O": 0.04, "Si": 0.0, "Hf": 0.0, "Ce": 0.96, "Ge": 0.0}, "threshold_shift_V": 0.077, "largest_force_left_eV_per_angstrom": 1.473, "dopants": {"Ce": {"effective_coordination_number": 4.6, "oxygen_bond_angstrom": 2.209, "share_of_its_oxygens_on_Si": 0.27, "share_of_its_oxygens_on_Hf": 0.53}, "Ge": {"effective_coordination_number": 4.49, "oxygen_bond_angstrom": 1.81, "share_of_its_oxygens_on_Si": 0.29, "share_of_its_oxygens_on_Hf": 0.59}}, "Si_O_Si_bridges": 39, "oxygens_on_one_Si": 18, "O_O_bonds": 0}, "structure_from_the_learned_potentials": {"cell_angstrom": [10.5, 10.5, 29.0], "elements": "O O Si O O O O Si Si O O Si O O O Si O O Si Si Si O O Si O O O Si O O Si Si O O O O O Si Si O O O Si Si O O Si O O Si O O O O O O O O O Si O Si Si O O O O Si Si O O Si Hf O O O Hf Hf O O O Hf O Hf O Hf Hf O O Hf Hf O O O O Hf O O O O Hf Hf O Hf Hf O O O O O O O O O Hf Hf Hf Hf O O O O O Hf O O Hf O O O O Hf O O O Hf Hf O O O Hf O O O O O O Ce O O O O Ge O O Ge Ce O O O O O O O Ce Ce Ge Ge", "tags": "100010111010110001101101111100110011101101010001000101011110010100001000112212121111212222222122211212122112112211121222122111111112122211221221111111111111111111111111", "positions_angstrom": [[9.077, 7.332, 14.526], [0.514, 7.755, 7.92], [7.578, 5.099, 5.958], [5.448, 2.96, 7.312], [10.414, 10.061, 10.687], [6.96, 9.418, 5.741], [0.171, 6.278, 12.49], [10.301, 3.58, 13.495], [3.384, 0.102, 9.392], [1.35, 4.02, 5.374], [0.644, 0.298, 17.834], [0.034, 3.964, 6.358], [4.199, 4.61, 15.01], [6.359, 8.878, 14.162], [3.249, 5.728, 5.604], [6.077, 6.374, 8.212], [7.47, 6.648, 5.384], [1.914, 4.678, 11.014], [9.054, 10.15, 9.789], [3.808, 7.034, 6.368], [5.689, 4.416, 14.419], [10.203, 2.023, 13.861], [5.039, 7.69, 5.539], [9.862, 0.291, 20.075], [1.99, 8.282, 11.075], [8.555, 8.527, 9.761], [7.685, 0.324, 10.377], [5.75, 9.234, 12.697], [6.71, 7.757, 7.645], [0.316, 5.029, 7.55], [6.225, 0.543, 9.662], [3.142, 7.582, 12.038], [4.504, 6.445, 7.742], [2.979, 3.756, 7.445], [3.779, 6.402, 11.076], [4.883, 10.033, 9.776], [10.209, 3.832, 11.858], [4.164, 3.02, 8.269], [0.402, 5.18, 11.283], [1.341, 9.872, 12.975], [4.05, 3.232, 5.121], [10.271, 5.883, 9.929], [5.555, 2.891, 5.706], [1.376, 9.772, 11.362], [9.461, 0.794, 8.552], [3.743, 1.508, 8.678], [9.966, 0.881, 7.023], [5.67, 1.906, 10.349], [0.534, 10.145, 6.71], [2.902, 4.169, 5.854], [2.411, 9.718, 8.449], [6.519, 6.575, 9.771], [6.595, 4.036, 5.194], [5.618, 3.632, 12.992], [0.008, 2.388, 6.746], [8.124, 6.537, 11.764], [6.672, 8.636, 11.529], [4.272, 8.68, 12.41], [3.133, 7.314, 18.329], [0.559, 6.25, 8.561], [9.084, 4.483, 5.792], [7.509, 7.568, 10.656], [1.488, 8.949, 7.364], [4.109, 4.125, 9.566], [8.576, 0.774, 6.212], [6.12, 1.372, 5.531], [6.996, 5.216, 7.494], [7.029, 0.372, 6.467], [3.061, 5.328, 10.062], [2.605, 8.134, 6.478], [6.599, 0.377, 8.091], [6.583, 7.89, 6.021], [4.849, 2.052, 12.189], [2.944, 9.086, 20.202], [6.492, 5.539, 23.871], [1.573, 0.291, 22.065], [4.328, 3.779, 19.671], [2.684, 9.038, 22.346], [8.692, 0.263, 18.891], [9.35, 3.789, 21.866], [8.104, 9.374, 16.694], [4.439, 7.269, 19.77], [9.071, 4.575, 14.003], [1.777, 1.949, 18.362], [4.05, 2.041, 23.835], [1.727, 5.703, 18.52], [0.098, 0.288, 23.452], [4.103, 0.292, 21.871], [9.298, 2.041, 23.826], [2.687, 2.041, 22.355], [7.934, 5.538, 22.343], [9.297, 5.544, 23.822], [6.493, 9.034, 23.871], [3.174, 0.318, 18.217], [1.241, 2.039, 23.879], [5.348, 0.285, 23.456], [4.1, 3.788, 21.871], [7.98, 1.723, 16.478], [0.894, 3.754, 18.576], [6.819, 3.786, 22.064], [7.089, 9.066, 18.582], [5.347, 7.286, 23.449], [6.11, 0.447, 18.376], [5.348, 3.787, 23.456], [7.936, 2.038, 22.348], [1.574, 5.757, 16.481], [3.043, 5.474, 20.2], [1.57, 3.789, 22.065], [5.58, 5.38, 19.738], [8.107, 8.779, 20.304], [9.348, 7.288, 21.86], [6.82, 0.287, 22.061], [3.295, 3.954, 17.96], [2.506, 7.195, 13.48], [9.714, 3.786, 19.704], [0.095, 3.789, 23.454], [9.401, 0.335, 16.73], [2.684, 5.54, 22.349], [1.24, 5.541, 23.873], [9.352, 0.292, 21.864], [2.932, 2.11, 20.127], [4.098, 7.286, 21.865], [6.493, 2.035, 23.875], [4.348, 0.244, 19.808], [8.194, 5.468, 20.107], [0.151, 1.727, 19.942], [9.692, 7.427, 19.77], [6.216, 3.145, 18.168], [6.009, 7.288, 18.404], [3.972, 0.661, 15.244], [5.666, 8.951, 16.668], [0.095, 7.288, 23.446], [7.091, 5.306, 17.054], [1.567, 7.289, 22.054], [4.05, 9.037, 23.821], [7.934, 9.038, 22.341], [1.884, 9.09, 18.324], [8.118, 2.319, 20.257], [6.818, 7.288, 22.054], [1.242, 9.036, 23.871], [2.456, 4.192, 15.754], [9.299, 9.039, 23.816], [4.048, 5.541, 23.826], [5.425, 2.015, 20.247], [2.077, 8.798, 16.291], [5.466, 9.08, 19.954], [1.248, 3.987, 14.165], [1.671, 1.135, 14.322], [0.02, 10.149, 15.256], [1.848, 2.318, 16.328], [0.189, 9.382, 19.987], [6.45, 5.86, 14.357], [6.846, 1.847, 19.177], [0.619, 7.5, 18.337], [2.177, 6.101, 8.927], [7.095, 5.895, 18.742], [1.033, 8.036, 14.796], [0.199, 5.636, 19.962], [3.04, 1.954, 12.925], [6.488, 3.339, 15.365], [8.38, 7.261, 18.249], [5.703, 0.377, 12.835], [8.839, 3.664, 17.951], [2.488, 0.319, 10.729], [7.049, 7.419, 15.693], [5.783, 0.274, 15.673], [9.034, 6.172, 13.213], [7.446, 3.468, 16.845]]}, "structure_after_r2SCAN": {"cell_angstrom": [10.5, 10.5, 29.0], "elements": "O O Si O O O O Si Si O O Si O O O Si O O Si Si Si O O Si O O O Si O O Si Si O O O O O Si Si O O O Si Si O O Si O O Si O O O O O O O O O Si O Si Si O O O O Si Si O O Si Hf O O O Hf Hf O O O Hf O Hf O Hf Hf O O Hf Hf O O O O Hf O O O O Hf Hf O Hf Hf O O O O O O O O O Hf Hf Hf Hf O O O O O Hf O O Hf O O O O Hf O O O Hf Hf O O O Hf O O O O O O Ce O O O O Ge O O Ge Ce O O O O O O O Ce Ce Ge Ge", "tags": "100010111010110001101101111100110011101101010001000101011110010100001000112212121111212222222122211212122112112211121222122111111112122211221221111111111111111111111111", "positions_angstrom": [[8.914, 7.706, 14.353], [0.514, 7.755, 7.92], [7.578, 5.099, 5.958], [5.448, 2.96, 7.312], [10.324, 10.179, 10.728], [6.96, 9.418, 5.741], [-0.053, 6.37, 12.539], [10.194, 3.798, 13.728], [3.37, 0.122, 9.377], [1.35, 4.02, 5.374], [0.818, 1.095, 16.996], [0.034, 3.964, 6.358], [4.295, 5.344, 14.365], [6.336, 9.492, 13.778], [3.249, 5.728, 5.604], [6.077, 6.374, 8.212], [7.47, 6.648, 5.384], [1.759, 4.776, 11.122], [8.987, 10.248, 9.795], [3.808, 7.034, 6.368], [5.748, 4.929, 13.845], [10.173, 2.331, 14.46], [5.039, 7.69, 5.539], [9.959, 0.992, 19.473], [1.894, 8.445, 11.009], [8.472, 8.666, 9.67], [7.656, 0.499, 10.395], [5.586, 9.599, 12.328], [6.71, 7.757, 7.645], [0.316, 5.029, 7.55], [6.223, 0.705, 9.617], [3.051, 7.738, 11.959], [4.504, 6.445, 7.742], [2.979, 3.756, 7.445], [3.682, 6.486, 11.078], [4.89, 10.158, 9.794], [10.014, 3.899, 12.063], [4.164, 3.02, 8.269], [0.218, 5.243, 11.382], [1.396, 10.181, 12.894], [4.05, 3.232, 5.121], [10.234, 5.869, 9.919], [5.555, 2.891, 5.706], [1.329, 9.955, 11.307], [9.461, 0.794, 8.552], [3.743, 1.508, 8.678], [9.966, 0.881, 7.023], [5.716, 2.176, 9.981], [0.534, 10.145, 6.71], [2.902, 4.169, 5.854], [2.411, 9.718, 8.449], [6.451, 6.597, 9.762], [6.595, 4.036, 5.194], [5.638, 4.044, 12.484], [0.008, 2.388, 6.746], [8.153, 6.716, 11.595], [6.518, 8.761, 11.338], [4.162, 8.866, 12.322], [3.272, 8.065, 17.688], [0.559, 6.25, 8.561], [9.084, 4.483, 5.792], [7.428, 7.692, 10.551], [1.488, 8.949, 7.364], [3.928, 4.044, 9.729], [8.576, 0.774, 6.212], [6.12, 1.372, 5.531], [6.996, 5.216, 7.494], [7.029, 0.372, 6.467], [2.92, 5.362, 10.166], [2.605, 8.134, 6.478], [6.599, 0.377, 8.091], [6.583, 7.89, 6.021], [4.682, 2.538, 11.716], [3.125, 9.789, 19.59], [6.626, 6.288, 23.265], [1.706, 1.04, 21.459], [4.466, 4.599, 19.082], [2.818, 9.786, 21.74], [8.909, 0.904, 18.194], [9.483, 4.538, 21.26], [7.993, 10.268, 16.057], [4.555, 8.066, 19.175], [8.973, 4.821, 14.244], [1.876, 2.641, 17.849], [4.183, 2.79, 23.229], [1.87, 6.449, 17.959], [0.231, 1.036, 22.846], [4.236, 1.04, 21.265], [9.432, 2.789, 23.22], [2.82, 2.789, 21.749], [8.067, 6.287, 21.737], [9.43, 6.292, 23.216], [6.627, 9.782, 23.265], [3.287, 1.05, 17.688], [1.374, 2.788, 23.273], [5.482, 1.034, 22.85], [4.234, 4.536, 21.265], [7.943, 2.456, 16.123], [1.052, 4.483, 18.011], [6.953, 4.535, 21.458], [7.239, 9.871, 18.016], [5.481, 8.034, 22.843], [6.23, 1.235, 17.85], [5.481, 4.536, 22.85], [8.069, 2.786, 21.742], [1.557, 6.443, 15.95], [3.176, 6.266, 19.635], [1.704, 4.538, 21.459], [5.723, 6.177, 19.23], [8.297, 9.576, 19.722], [9.481, 8.036, 21.254], [6.954, 1.036, 21.455], [3.468, 5.037, 17.373], [2.351, 7.358, 13.354], [9.849, 4.534, 19.099], [0.229, 4.537, 22.848], [9.534, 1.125, 16.01], [2.817, 6.289, 21.743], [1.373, 6.29, 23.267], [9.485, 1.041, 21.258], [3.07, 2.899, 19.52], [4.232, 8.035, 21.259], [6.626, 2.784, 23.269], [4.507, 0.999, 19.23], [8.328, 6.18, 19.507], [0.256, 2.417, 19.313], [9.857, 8.226, 19.143], [6.299, 4.012, 17.631], [6.155, 8.026, 17.833], [4.107, 1.262, 14.798], [5.657, 9.68, 16.26], [0.228, 8.037, 22.84], [7.18, 6.048, 16.489], [1.7, 8.038, 21.448], [4.184, 9.785, 23.215], [8.067, 9.786, 21.735], [2.07, 9.824, 17.629], [8.266, 3.002, 19.622], [6.951, 8.036, 21.448], [1.375, 9.784, 23.265], [2.607, 4.924, 15.259], [9.433, 9.788, 23.21], [4.182, 6.29, 23.22], [5.537, 2.807, 19.694], [2.226, 9.7, 15.638], [5.636, 9.837, 19.385], [1.168, 4.35, 14.032], [2.12, 1.323, 14.342], [-0.196, 10.155, 14.904], [2.41, 3.036, 15.938], [0.38, 10.147, 19.36], [6.672, 6.273, 13.849], [6.919, 2.685, 18.583], [0.742, 8.283, 17.648], [2.162, 6.086, 8.939], [7.22, 6.635, 18.188], [0.847, 8.385, 14.59], [0.316, 6.416, 19.335], [2.999, 2.346, 12.699], [6.374, 3.878, 14.923], [8.508, 8.048, 17.66], [5.48, 0.738, 12.274], [8.97, 4.462, 17.361], [2.432, 0.472, 10.646], [6.992, 8.127, 15.314], [6.003, 0.953, 15.199], [8.726, 6.354, 13.222], [7.574, 4.23, 16.241]]}, "run_times": ["melt and quench of 2 cells with the learned potential PET-MAD, 64 runs (168 atoms): 2,917 to 5,629 s each on 4 vCPUs (AMD EPYC, Intel Xeon).", "r²SCAN relaxation, 128 runs (168 atoms): 474 to 12,619 s each on 16 vCPUs (AMD EPYC, Intel Xeon).", "HSE06 single point, 4 runs (168 atoms): 518 to 1,249 s each on 16 vCPUs (AMD EPYC, Intel Xeon)."]}